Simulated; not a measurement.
{"material": "amorphous C₇₈H₂₂ at 2.332 g/cm³", "nominal_atomic_percent": {"C": 78.0, "H": 22.0}, "how_its_cells_were_made": "Learned potentials (NEPs) cooled 6 melts of about 118 atoms (starting temperature 4000 K) at 35 to 560 K/ps, at the stated density. Of several coolings of each, the amorphous one of lowest energy was annealed by the learned potential PET-MAD. The amorphous ones were 6 from NEP89. VASP, in r²SCAN+rVV10 without spin, then relaxed each glass's atoms at 0 K. Springs hindered gas molecules from forming while it was hot. The density is an input. So fast a quench leaves far more dangling bonds than a real film has, and the composition may really crystallise or unmix.", "cell": "Number 5 of 6. One cell's values scatter about the glass's.", "atoms_in_the_cell": {"C": 93, "H": 26}, "structure": {"method": "A learned potential's quench, last relaxed in r²SCAN+rVV10 by our DFT code.", "cubic_cell_side_angstrom": 9.337, "positions_angstrom": {"C": [[6.68, 4.66, 4.54], [0.1, 4.55, 4.88], [8.84, 6.5, 7.75], [6.03, 2.34, 7.78], [3.14, 2.22, 3.54], [1.59, 5.1, 2.85], [1.61, 1.55, 1.41], [6.78, 5.3, 2.19], [5.86, 8.3, 7.18], [8.78, 8.56, 1.54], [0.7, 4.17, 3.56], [7.6, 0.04, 5.63], [0.53, 2.96, 3.04], [6.26, 3.53, 5.44], [0.65, 0.39, 5.89], [8.19, 6.43, 0.91], [9.05, 7.42, 5.65], [4.41, 4.23, 8.64], [0.11, 1.84, 3.88], [2.36, 5.87, 8.44], [0.47, 6.51, 6.55], [1.64, 4.97, 1.48], [3.27, 1.35, 5.77], [5.75, 5.86, 4.87], [6.3, 0.02, 3.77], [4.4, 2.85, 3.83], [2.94, 1.97, 2.01], [3.87, 5.85, 6.68], [8.57, 2.19, 1.17], [6.47, 8.34, 5.87], [2.3, 5.87, 0.61], [2.1, 8.86, 9.17], [5.77, 8.33, 4.58], [6.18, 7.15, 7.94], [2.19, 6.05, 5.02], [2.39, 6.04, 3.61], [8.94, 8.75, 5.7], [6.34, 5.18, 0.81], [7.7, 1.72, 2.16], [1.01, 1.3, 4.84], [4.36, 8.1, 4.38], [0.81, 3.97, 0.81], [6.9, 1.92, 8.84], [4.55, 3.85, 1.64], [7.33, 6.41, 8.05], [7.33, 5.82, 0.03], [6.41, 4.29, 3.14], [1.78, 6.93, 7.34], [1.34, 8.29, 7.99], [2.82, 6.82, 6.22], [4.44, 8.82, 0.71], [5.31, 1.39, 7.11], [9.16, 7.47, 0.59], [6.17, 1.12, 0.38], [9.21, 7.82, 8.47], [1.64, 0.8, 0.08], [9.22, 3.44, 7.22], [0.75, 3.89, 6.12], [7.82, 6.19, 2.26], [8.23, 2.25, 9.15], [5.06, 3.71, 2.88], [3.52, 3.11, 9.12], [0.96, 1.28, 8.2], [7.36, 0.63, 4.3], [2.45, 1.66, 4.67], [2.94, 6.9, 1.21], [3.57, 2.98, 1.12], [5.0, 5.44, 6.08], [1.08, 0.3, 7.22], [5.49, 3.69, 7.72], [8.07, 6.69, 4.74], [6.63, 7.12, 4.98], [3.5, 5.28, 7.94], [5.66, 4.28, 6.56], [8.16, 1.45, 3.52], [5.14, 4.6, 0.59], [5.08, 2.69, 5.03], [5.79, 0.23, 2.52], [3.29, 8.03, 0.29], [8.62, 6.81, 3.33], [5.19, 0.23, 9.19], [0.6, 2.69, 1.57], [9.31, 2.41, 8.1], [5.27, 0.08, 7.73], [1.01, 5.36, 5.71], [1.1, 8.46, 3.36], [4.74, 8.76, 2.07], [9.27, 8.09, 2.86], [8.04, 5.17, 5.04], [3.13, 6.96, 2.64], [6.5, 1.11, 1.72], [4.56, 1.78, 5.94], [4.05, 7.92, 2.97]], "H": [[8.34, 4.04, 7.4], [2.86, 0.78, 6.58], [5.49, 6.95, 8.75], [7.57, 0.78, 6.44], [1.24, 3.8, 9.17], [2.92, 2.57, 8.4], [7.07, 3.44, 2.89], [3.59, 1.09, 1.9], [3.6, 7.56, 8.69], [5.09, 5.98, 4.01], [4.08, 7.2, 4.86], [9.21, 0.15, 1.22], [3.16, 7.83, 6.07], [3.78, 8.93, 4.78], [9.25, 5.69, 8.35], [7.86, 5.13, 6.11], [7.7, 8.65, 1.53], [1.2, 0.83, 2.09], [1.78, 9.14, 2.9], [9.16, 4.41, 0.63], [1.48, 8.04, 4.27], [1.6, 3.27, 5.9], [0.81, 7.14, 0.87], [0.17, 6.19, 3.39], [8.49, 8.6, 8.23], [7.1, 2.9, 5.74]]}}, "density": {"method": "It's an input.", "g_per_cm3": 2.33}, "pressure": {"method": "The static pressure at that density, in r²SCAN+rVV10 by our DFT code.", "known_error": "It was within 1.5 GPa of VASP's in 19 films. It depends on the quench, and isn't a prediction of a deposited film's stress.", "caution": "Some of these results are doubtful; see the notes after them.", "gpa": 10.6, "notes_on_the_results": {"caution": ["At this density the quenched network is strongly compressed, so the values below aren't those of a film that is free of stress."]}}, "thermal_conductivity": {"method": "Calculated by the harmonic theory of Allen and Feldman, in r²SCAN+rVV10 without spin, by our plane-wave PAW DFT code. That relaxed the cell's atoms again at its volume, to 0.003 eV/Å, and found its force constants by perturbation theory, at 500 eV and the k-point (¼, ¼, ¼). They were interpolated to 4×4×4 wavevectors, with the long-ranged forces of the Born charges. A mode's diffusivity sums its couplings to the others by the heat flux, and we gave that sum's delta function a Gaussian's standard deviation of 2.8 meV, which is four spacings of the lower half of the modes. The modes have Bose–Einstein statistics, and the structure is frozen at every temperature. Anharmonicity, the long free paths of sound waves, any electrons' heat and a film's interfaces are left out.", "known_error": "It failed its check, and can read far too low. For 17 films of silicon nitride, silicon and carbon at room temperature, it gave a median 0.7 of the measured value, and 0.4 to 1.0 for eight in ten. It told them apart no better than one constant does. Hydrogenated silicon came out at a third of the measured value, and a bulk diamond-like carbon at under a tenth. Three carbon films read 0.8 to 1.5 at room temperature, and 0.4 to 0.9 at 100 K.", "cautions": ["Some of these results are doubtful; see the notes after them."], "at_300_k_w_per_m_k": 1.74, "along_x_y_and_z_at_300_k_w_per_m_k": [1.6, 1.48, 2.13], "by_temperature_w_per_m_k": {"100 K": 0.446, "150 K": 0.805, "200 K": 1.16, "250 K": 1.47, "300 K": 1.74, "400 K": 2.14, "500 K": 2.42, "600 K": 2.61}, "notes_on_the_results": {"cautions": ["In this cell, halving or doubling the Gaussian changes the value at 100 K by 21%."]}}, "dielectric_response": {"method": "Perturbation theory in r²SCAN+rVV10 by our DFT code, on a shifted 2×2×2 mesh, with the ions' part from the harmonic modes at Γ. One soft mode can dominate that part in a cell.", "known_error": "These weren't checked against measurements, and defect levels in a quenched cell's gap can inflate them. In 16 cells the electronic constant was a median 7% above that of a method in VASP, and the static one 11%. In this cell, the program warned that the k-points may be too few for this response.", "electronic_dielectric_constant": 13.9, "static_dielectric_constant": 14.7, "mean_born_charges_e": {"C": -0.02, "H": 0.09}}, "run_times": ["r²SCAN+rVV10 relaxation, perturbation theory with a field and Allen–Feldman sums in our DFT code (119 atoms): 518 s on 16 vCPUs (AMD EPYC)."]}